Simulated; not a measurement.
{"formula": "HfTe2", "space_group": "R-3m", "property": "plasma frequency and Fermi velocity", "method": {"name": "r²SCAN+rVV10", "program": "The DFT code and BoltzTraP2 26.3.1", "known_error": "In our tests on 28 metals, its plasma frequencies missed the measured ones by 13% in the median and were mostly too high, most of all in the magnets Fe and FeSn, at 1.7 and 2.6 times the measured."}, "notes": ["BoltzTraP2 interpolated the bands from 1524 irreducible k-points. The sums over the Fermi surface are at 300 K, without spin–orbit coupling. The plasma frequency is Drude's, unscreened. All electrons are taken to have one mean free path λ, which isn't calculated. Correlations that make electrons heavier are left out."], "caution": "Some of these results are doubtful; see the notes after them.", "structure": {"cell": {"a": 3.976, "c": 20.884}, "sites": [["Hf", "3a", 0, 0, 0], ["Te", "6c", 0, 0, 0.2497]], "relaxed_in": "r²SCAN+rVV10", "starting_structure": "a calculated one from the Alexandria database"}, "values": {"plasma_frequency_eV": 1.41, "rms_fermi_velocity_1e5_m_per_s": 3.97, "resistivity_times_mean_free_path_1e-16_ohm_m2": 106, "lowest_plasma_frequency_eV": 0.59, "highest_plasma_frequency_eV": 1.68, "resistivity_times_mean_free_path_along_best_axis_1e-16_ohm_m2": 78.0, "resistivity_times_mean_free_path_along_worst_axis_1e-16_ohm_m2": 386}, "ground_state": {"method": "r²SCAN+rVV10", "program": "dft", "energy_above_hull_meV_per_atom": 12, "magnetic_order": "none"}, "notes_on_the_results": {"notes": ["The plasma frequency is 1.68 eV in the ab plane and 0.59 along c, with a root mean square of 1.41. On their own k-mesh, these sums have 0.15 states per eV and atom at the Fermi level.", "The resistivity times λ is 78.0 × 10⁻¹⁶ Ω m² in the ab plane and 386 along c, with a harmonic mean of 106.", "In this method it has few carriers, whose number rests on a slight overlap of the bands, so these figures are only rough.", "The remaining notes are on the crystal's structure and ground state.", "The crystal's relaxation began in space group C2/m with 3 atoms in the primitive cell, and ended within 0.03 Å of the higher symmetry of space group R-3m.", "The crystal lies 12 meV per atom above another structure of this formula, one from the Materials Project in space group P-3m1.", "Spin–orbit coupling takes the ground state's density of states at the Fermi level from 0.15 to 0.20 per eV per atom."]}, "run_times": {"this_property": ["r²SCAN+rVV10 single point with band energies, 3 runs (3 atoms, 500 k-points): from 13 s to 15 s (both of those: bands at 320 k-points) on 4 vCPUs (AMD EPYC), summing to 43 s.", "r²SCAN+rVV10 single point with band energies, 2 runs (3 atoms, 500 k-points): 9 s (bands at 614 k-points) and 19 s (bands at 1,524 k-points) on 16 vCPUs (AMD EPYC).", "BoltzTraP2, band interpolation and Boltzmann transport, 3 runs (3 atoms, 4 bands): from 3 s (209 irreducible k-points) to 10 s (1,524 irreducible k-points) on 4 vCPUs (Intel Xeon), summing to 17 s.", "Together these used 11 vCPU-minutes."]}}